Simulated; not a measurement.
{"formula": "CaIn2Sb2", "space_group": "R-3m", "property": "orbital make-up of the electronic states", "method": {"name": "r²SCAN+rVV10, with Löwdin's projections of the states", "program": "our DFT code", "known_error": "In our tests on 61 crystals, our DFT code and VASP agreed within 0.05 eV on a centre and 1 point on a share nine times in ten, but another choice of orbitals often changes a share by 10 to 60% of itself, and typically moves a centre by 0.1 eV, or by 0.3 for an early metal's d and 0.7 for a metal's p."}, "notes": ["Our DFT code projects the states on free atoms' orbitals, made orthogonal by Löwdin's method, and our own script averages over energy, so counts and shares are approximate.", "A shell's centre is the mean energy of the middle 80% of its filled states, over all its element's atoms, and its marks are the means around their 10% and 90% points. Its count includes its share of the bonds, so a formally empty shell has one too.", "Energies are from the Fermi level, and states are counted down to −17 eV. A shell may have gaps between its marks, so its centre is a mean and needn't be a level. Weight in a distant band can pull a mark far out, and the centre too.", "Densities of states are of both spins, and are converged to about 5%, except beside narrow peaks and in dips. Those at the Fermi level are averaged over about 0.1 eV, so beside a steep edge they take in its tail.", "The rest of the states lies in shells that aren't named, such as most elements' outer s, or in no orbital, as between the atoms. Most metals' empty p shells aren't projected on, so their neighbours' counts and shares take in part of that weight.", "The empty d shell of Ca is projected on for the shares, and not for the counts.", "The d shell of Ca is wide enough to take in part of the neighbours' states, so its weight at the Fermi level can be too high.", "These states are calculated without spin–orbit coupling, which would split In 5p and Sb 5p."], "structure": {"cell": {"a": 4.471, "c": 27.507}, "sites": [["Ca", "3a", 0, 0, 0], ["In", "6c", 0, 0, 0.4495], ["Sb", "6c", 0, 0, 0.263]], "relaxed_in": "r²SCAN+rVV10", "starting_structure": "a calculated one from the Alexandria database"}, "values": {"filled_shells": {"In 5s": {"electrons_per_atom": 1.1, "centre_eV": -6.38, "lower_mark_eV": -10.4, "upper_mark_eV": -3.2}, "In 5p": {"electrons_per_atom": 1.8, "centre_eV": null, "lower_mark_eV": null, "upper_mark_eV": -1.7}, "Sb 5s": {"electrons_per_atom": 1.6, "centre_eV": -9.88, "lower_mark_eV": -10.9, "upper_mark_eV": -6.3}, "Sb 5p": {"electrons_per_atom": 4.0, "centre_eV": -2.96, "lower_mark_eV": -5.8, "upper_mark_eV": -1.5}}, "states_at_the_fermi_level_per_eV_per_atom": 0.037, "mean_states_per_eV_per_atom_in_ranges_from_the_fermi_level": {"−1.5 to 0 eV": 0.15, "−0.3 to 0 eV": 0.027, "0 to 0.3 eV": 0.05, "0 to 1.5 eV": 0.43}, "shares_at_the_fermi_level_percent": {"Sb 5p": 35, "In 5s": 31, "In 5p": 8, "Ca 3d": 6, "Sb 5s": 3, "the rest": 18}, "states_at_the_fermi_level_per_eV_per_atom_of_its_element": {"Ca 3d": 0.01, "In 5s": 0.029, "In 5p": 0.008, "Sb 5s": 0.003, "Sb 5p": 0.032}}, "ground_state": {"method": "r²SCAN+rVV10", "program": "our DFT code", "energy_above_hull_meV_per_atom": 0, "magnetic_order": "none"}, "notes_on_the_results": {"notes": ["Part of In 5p lies far down, among the s bands, which pull its lower mark down to −10.1 eV, and can pull its centre too, which comes out at −4.12 eV, so neither is given as a value.", "Within 1.5 eV of the Fermi level the density of states, per eV and atom and averaged over about 0.1 eV, is highest (0.88) at +0.95 eV. Within 1.5 eV of the Fermi level it is lowest (0.025) at −0.15 eV."]}, "run_times": {"this_property": ["Our DFT code, r²SCAN+rVV10 single point with density of states, 2 runs (5 atoms, 9×9×9 k-mesh, 17×17×17 k-mesh for the density of states): 19 to 20 s each on 16 vCPUs (AMD EPYC).", "Of these, the runs added for the analysis of the shells (methods run: r²SCAN+rVV10) used 5.3 vCPU-minutes.", "Of these, the runs added for the analysis of the Fermi level (methods run: r²SCAN+rVV10) used 5.1 vCPU-minutes.", "A calculation may also rest on runs that weren't added for it."]}}